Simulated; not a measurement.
{"formula": "GeV(BO3)2", "space_group": "R-3", "property": "orbital make-up of the electronic states", "method": {"name": "r²SCAN+U (U = 1 eV on V), with Löwdin's projections of the states", "program": "our DFT code", "known_error": "In our tests on eleven compounds of Cr to Ni, VASP's U, which acts on other orbitals than our DFT code's, gave the d states 1 to 9 points more of the valence edge, in one made the lowest empty state another band's, and moved the d states' centre up by up to 0.4 eV and the anion's p down by up to 0.6 in the five where those were compared, while another choice of orbitals often changes a share by 10 to 60% of itself."}, "notes": ["Our DFT code projects the states on free atoms' orbitals, made orthogonal by Löwdin's method, and our own script averages over energy, so counts and shares are approximate.", "A shell's centre is the mean energy of the middle 80% of its filled states, over all its element's atoms, and its marks are the means around their 10% and 90% points. Its count includes its share of the bonds, so a formally empty shell has one too.", "What a shell has below the lowest energy that is counted, as in the 2s bands of N, O and F, is left out, so its count can be short.", "Energies are from the valence-band top, and states are counted down to −12 eV, or −17 for Ge 4s. A shell may have gaps between its marks, so its centre is a mean and needn't be a level. Weight in a distant band can pull a mark far out, and the centre too.", "The U lowers the filled states of the shell that it acts on and raises the empty ones, so these figures depend on its size.", "The shares of the highest filled and the lowest empty state are means over any states that are degenerate with them. Those within 0.3 eV can differ, since a flatter band nearby can outweigh that state.", "The rest of the states lies in shells that aren't named, such as most elements' outer s, or in no orbital, as between the atoms. Most metals' empty p shells aren't projected on, so their neighbours' counts and shares take in part of that weight.", "The remaining notes are on the crystal's structure and ground state.", "In our tests on oxides, the gap in r²SCAN with a U missed measured ones by 0.5 eV on average, and was about as often too wide as too narrow.", "r²SCAN+U can choose the wrong magnetic order, or give one to a crystal that really has none."], "values": {"filled_shells": {"Ge 4s": {"electrons_per_atom": 0.6, "centre_eV": -11.46, "lower_mark_eV": -12.1, "upper_mark_eV": -7.2}, "Ge 4p": {"electrons_per_atom": 1.0, "centre_eV": -8.48, "lower_mark_eV": -10.0, "upper_mark_eV": -5.3}, "V 3d": {"electrons_per_atom": 3.4, "centre_eV": -0.78, "lower_mark_eV": -5.6, "upper_mark_eV": 0.0}, "B 2p": {"electrons_per_atom": 1.0, "centre_eV": -7.67, "lower_mark_eV": -9.6, "upper_mark_eV": -5.1}, "O 2p": {"electrons_per_atom": 4.9, "centre_eV": -5.99, "lower_mark_eV": -9.5, "upper_mark_eV": -3.6}}, "shares_within_0.3_eV_of_the_valence_band_top_percent": {"V 3d": 91, "O 2p": 7, "B 2p": 1, "the rest": 1}, "shares_within_0.3_eV_of_the_conduction_band_bottom_percent": {"Ge 4s": 39, "B 2p": 20, "O 2p": 18, "V 3d": 2, "Ge 4p": 1, "the rest": 21}, "shares_of_the_highest_filled_state_percent": {"V 3d": 90, "O 2p": 9, "B 2p": 1, "the rest": 1}, "shares_of_the_lowest_empty_state_percent": {"Ge 4s": 42, "B 2p": 25, "O 2p": 19, "the rest": 15}}, "structure": {"cell": {"a": 4.612, "c": 14.613}, "sites": [["Ge", "3a", 0, 0, 0], ["V", "3b", 0, 0, 0.5], ["B", "6c", 0, 0, 0.2596], ["O", "18f", 0.0223, 0.383, 0.4092]], "relaxed_in": "r²SCAN+U (U = 1 eV on V)", "starting_structure": "a calculated one from the Open Quantum Materials Database"}, "ground_state": {"method": "r²SCAN+U", "program": "our DFT code", "energy_above_hull_meV_per_atom": 38, "magnetic_order": "antiferromagnetic"}, "run_times": {"this_property": ["Our DFT code, r²SCAN+U single point with density of states (20 atoms, 120 k-points, 1,056-point k-mesh for the density of states, spin-polarised): 87 s on 16 vCPUs (AMD EPYC)."]}}